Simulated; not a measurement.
{"formula": "HoRuSi", "space_group": "Pnma", "property": "orbital make-up of the electronic states", "method": {"name": "r²SCAN, with Löwdin's projections of the states", "program": "our DFT code", "known_error": "In our tests on 61 crystals, our DFT code and VASP agreed within 0.05 eV on a centre and 1 point on a share nine times in ten, but another choice of orbitals often changes a share by 10 to 60% of itself, and typically moves a centre by 0.1 eV, or by 0.3 for an early metal's d and 0.7 for a metal's p."}, "notes": ["Our DFT code projects the states on free atoms' orbitals, made orthogonal by Löwdin's method, and our own script averages over energy, so counts and shares are approximate.", "A shell's centre is the mean energy of the middle 80% of its filled states, over all its element's atoms, and its marks are the means around their 10% and 90% points. Its count includes its share of the bonds, so a formally empty shell has one too.", "Energies are from the Fermi level, and states are counted down to −12 eV, or −17 for Ho 5d and Si 3p. A shell may have gaps between its marks, so its centre is a mean and needn't be a level. Weight in a distant band can pull a mark far out, and the centre too.", "Densities of states are of both spins, and are converged to about 5%, except beside narrow peaks and in dips. Those at the Fermi level are averaged over about 0.1 eV, so beside a steep edge they take in its tail.", "The rest of the states lies in shells that aren't named, such as most elements' outer s, or in no orbital, as between the atoms. Most metals' empty p shells aren't projected on, so their neighbours' counts and shares take in part of that weight.", "The d shell of Ho is wide enough to take in part of the neighbours' states, so its weight in the filled states and at the Fermi level can be too high.", "The remaining notes are on the crystal's structure and ground state.", "Ho is calculated as trivalent, with its 4f electrons held in the core, so their moment and levels are left out. Its PAW file is pslibrary's, regenerated with an added f projector that was set by agreement with VASP."], "values": {"filled_shells": {"Ho 5d": {"electrons_per_atom": 2.2, "centre_eV": -2.47, "lower_mark_eV": -6.8, "upper_mark_eV": -0.3}, "Ru 4d": {"electrons_per_atom": 7.5, "centre_eV": -2.28, "lower_mark_eV": -4.4, "upper_mark_eV": -0.7}, "Si 3p": {"electrons_per_atom": 2.8, "centre_eV": -3.23, "lower_mark_eV": -4.8, "upper_mark_eV": -0.7}}, "states_at_the_fermi_level_per_eV_per_atom": 0.74, "mean_states_per_eV_per_atom_in_ranges_from_the_fermi_level": {"−1.5 to 0 eV": 0.85, "−0.3 to 0 eV": 0.85, "0 to 0.3 eV": 0.43, "0 to 1.5 eV": 0.4}, "shares_at_the_fermi_level_percent": {"Ru 4d": 37, "Ho 5d": 33, "Si 3p": 23, "the rest": 8}, "states_at_the_fermi_level_per_eV_per_atom_of_its_element": {"Ho 5d": 0.73, "Ru 4d": 0.82, "Si 3p": 0.5}}, "structure": {"cell": {"a": 6.948, "b": 4.313, "c": 7.024}, "sites": [["Ho", "4c", 0.0151, 0.25, 0.1873], ["Ru", "4c", 0.3472, 0.25, 0.9334], ["Si", "4c", 0.1952, 0.25, 0.6063]], "relaxed_in": "r²SCAN", "starting_structure": "a calculated one from the Materials Project"}, "ground_state": {"method": "r²SCAN", "program": "our DFT code", "energy_above_hull_meV_per_atom": 0, "magnetic_order_without_4f_moments": "none"}, "notes_on_the_results": {"notes": ["Within 1.5 eV of the Fermi level the density of states, per eV and atom and averaged over about 0.1 eV, is highest (1.22) at −1.45 eV. Within 1.5 eV of the Fermi level it is lowest (0.31) at +0.30 eV."]}, "run_times": {"this_property": ["Our DFT code, r²SCAN single point with density of states (12 atoms, 200 k-points, 1,500-point k-mesh for the density of states): 26 s on 16 vCPUs (AMD EPYC)."]}}